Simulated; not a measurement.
{"material": "amorphous Zn₄₀Sn₃₁Al₁₉Ga₁₀ oxide", "family": "amorphous oxide semiconductors", "design": {"base": "Zn", "second": "Al", "second_percent": 19, "third": "Sn", "third_percent": 31, "fourth": "Ga", "fourth_percent": 10}, "nominal_atomic_percent": {"Al": 7.74, "Ga": 4.07, "O": 59.27, "Sn": 12.63, "Zn": 16.29}, "method": "One cell of this glass, which learned potentials quenched from the melt and DFT then relaxed. One cell's values scatter about the glass's. Springs kept the hot anions from pairing. So fast a quench leaves more disorder than a real glass has, and the composition may really crystallise or unmix. VASP then calculated the cells in r²SCAN+rVV10 at one k-point, without spin. A learned potential proposes how the ions follow a strain or a field, and directions in which it slides are pinned. That can leave one cell's modulus a fifth too high. The moduli are Voigt's averages, an upper bound. Neighbours are counted within 1.32 times the cation's usual distance to its three nearest anions, and their means are over the cations. The mean bond length averages each kind of bond's median. The formation energy is from the elements' crystals and molecules, with no correction. The electrons' responses are plain r²SCAN's. The spectrum is of independent electrons on a finer mesh, with the empty bands raised by HSE06's shift. Tauc's line is fitted where α is 30,000 to 200,000 per cm, and no gap is given where it ends well below the cells' lowest transitions. The index is at 633 nm, from ε∞ in a finite field, with that spectrum's dispersion.", "check_against_measurements": {"summary": "Against measurements on dense films and bulk glasses of oxides and oxynitrides, this method's mean error, and its root-mean-square error in a change, were: density 1% low and 5% (45 cases); Young's modulus 18% low and 21% (29 cases); index 1% high and 3% (34 cases); dielectric constant κ 3% low and 37% (76 cases); Tauc gap 13% low and 23% (31 cases, and 1 with no value). Over amorphous materials of all sorts, they were 1% high and 2% for 50 bond lengths, and 1% high and 13% for 53 coordination numbers. No formation energy or thermal conductivity was compared.", "properties": {"density": {"bar": "met", "least_change_taken_as_resolved": "12%"}, "Young's modulus": {"bar": "missed, with an error in a change of 21% (23% among films), against a bar of 11% and 64% for predicting no change", "least_change_taken_as_resolved": "26%"}, "refractive index": {"bar": "missed, with an error in a change of 4.1% among films, against a bar of 3.5% and 19% for predicting no change", "least_change_taken_as_resolved": "7%"}, "dielectric constant κ": {"bar": "missed, with an error in a change of 37% (45% among films), against a bar of 15% and 90% for predicting no change", "least_change_taken_as_resolved": "57%"}, "mean bond length": {"bar": "missed, with an error in a change of 2.7% among films, against a bar of 2% and 22% for predicting no change", "least_change_taken_as_resolved": "4%"}, "mean coordination number": {"bar": "missed, with an error in a change of 13% (15% among films), against a bar of 10% and 69% for predicting no change", "least_change_taken_as_resolved": "17%"}}}, "atoms_in_the_cell": {"Al": 8, "Ga": 4, "O": 61, "Sn": 13, "Zn": 17}, "density_g_per_cm3": 5.654, "youngs_modulus_gpa": 119.012, "mean_coordination": 5.024, "mean_bond_length_angstrom": 2.0, "formation_energy_ev_per_atom": -2.015, "bulk_modulus_gpa": 121.94, "shear_modulus_gpa": 44.496, "failures": [], "structure_from_the_learned_potential": {"cubic_cell_side_angstrom": 10.682, "positions_angstrom": {"Al": [[4.069, 1.584, 1.023], [8.027, 5.083, 5.653], [5.813, 6.627, 10.445], [10.404, 10.542, 5.146], [2.175, 5.325, 0.77], [7.734, 7.748, 1.883], [2.047, 1.942, 9.125], [4.029, 7.246, 7.898]], "Ga": [[4.59, 0.198, 5.447], [9.608, 7.789, 4.37], [7.031, 4.053, 8.527], [9.035, 9.508, 7.638]], "O": [[0.787, 5.77, 7.06], [0.899, 7.205, 4.513], [7.434, 10.481, 7.04], [1.107, 0.88, 5.038], [10.411, 1.58, 2.712], [1.066, 1.271, 10.498], [4.21, 6.821, 4.26], [6.139, 2.897, 7.37], [7.771, 1.073, 3.349], [0.986, 6.658, 1.218], [10.23, 5.861, 9.473], [4.584, 7.308, 1.104], [3.225, 4.929, 2.1], [2.412, 4.194, 4.946], [8.085, 1.41, 0.793], [6.242, 5.666, 8.992], [7.794, 8.222, 8.241], [10.118, 9.577, 3.646], [6.494, 5.934, 5.651], [0.935, 4.102, 0.903], [2.75, 1.784, 2.201], [5.851, 5.133, 0.898], [10.527, 4.387, 3.397], [5.509, 2.314, 1.842], [3.06, 2.598, 7.598], [6.563, 6.982, 2.989], [1.595, 0.41, 8.214], [4.597, 0.046, 7.385], [9.436, 0.113, 8.874], [6.375, 0.166, 9.588], [9.15, 0.97, 5.544], [6.138, 1.361, 5.293], [1.122, 3.476, 8.851], [7.929, 8.463, 4.925], [4.963, 7.975, 9.314], [10.269, 9.142, 6.27], [2.708, 5.862, 9.865], [2.028, 8.904, 10.347], [7.62, 9.495, 1.941], [2.348, 9.15, 2.601], [4.569, 10.545, 1.115], [8.736, 2.79, 8.235], [3.913, 5.616, 7.277], [9.354, 6.07, 5.142], [3.016, 9.734, 5.276], [8.731, 4.586, 0.456], [7.693, 3.772, 2.829], [3.563, 1.688, 4.793], [10.26, 9.695, 0.862], [10.515, 8.422, 8.863], [7.399, 7.354, 0.218], [2.533, 8.072, 7.642], [7.953, 3.376, 5.248], [5.361, 8.024, 6.823], [6.586, 2.887, 9.876], [5.547, 9.662, 4.373], [0.128, 3.442, 6.148], [9.332, 7.145, 2.452], [8.322, 5.119, 7.432], [5.056, 4.15, 3.943], [3.649, 1.998, 10.047]], "Sn": [[1.967, 2.417, 5.954], [6.033, 9.482, 8.217], [6.008, 7.776, 4.811], [3.486, 8.926, 0.944], [10.129, 5.291, 1.627], [7.152, 3.48, 0.956], [0.474, 10.201, 9.762], [7.729, 1.843, 6.625], [6.394, 2.57, 3.74], [0.602, 5.235, 5.079], [10.21, 4.361, 8.088], [4.951, 5.801, 2.556], [9.14, 0.197, 2.078]], "Zn": [[2.687, 9.932, 7.214], [0.522, 8.432, 2.012], [6.522, 10.651, 0.83], [6.868, 6.679, 7.489], [8.853, 7.16, 9.614], [9.386, 2.755, 3.876], [2.585, 4.672, 8.271], [2.415, 0.318, 3.633], [3.233, 3.33, 3.316], [0.932, 2.274, 1.416], [7.431, 10.341, 4.604], [4.393, 5.07, 5.56], [2.66, 8.08, 4.352], [1.163, 7.101, 9.698], [8.12, 1.343, 9.556], [4.9, 1.849, 8.506], [0.716, 7.719, 7.092]]}}, "structure_relaxed_by_dft": {"cubic_cell_side_angstrom": 10.661, "positions_angstrom": {"Al": [[4.067, 1.571, 1.037], [8.009, 5.068, 5.601], [5.779, 6.622, 10.416], [10.396, 10.502, 5.153], [2.16, 5.302, 0.785], [7.71, 7.75, 1.882], [2.048, 1.935, 9.118], [4.021, 7.234, 7.874]], "Ga": [[4.575, 0.209, 5.43], [9.578, 7.782, 4.357], [7.001, 4.059, 8.494], [9.018, 9.487, 7.628]], "O": [[0.751, 5.728, 7.027], [0.9, 7.201, 4.497], [7.416, 10.46, 7.012], [1.106, 0.886, 5.044], [10.445, 1.571, 2.749], [1.086, 1.257, 10.496], [4.19, 6.797, 4.243], [6.104, 2.911, 7.321], [7.812, 1.1, 3.367], [0.97, 6.625, 1.226], [10.209, 5.872, 9.449], [4.564, 7.284, 1.109], [3.212, 4.895, 2.11], [2.423, 4.197, 4.964], [8.082, 1.43, 0.793], [6.227, 5.68, 8.958], [7.761, 8.219, 8.235], [10.098, 9.565, 3.644], [6.479, 5.919, 5.626], [0.915, 4.08, 0.872], [2.757, 1.76, 2.218], [5.809, 5.119, 0.855], [10.526, 4.353, 3.385], [5.519, 2.275, 1.846], [3.075, 2.595, 7.615], [6.541, 6.977, 2.976], [1.586, 0.415, 8.195], [4.587, 0.055, 7.374], [9.423, 0.144, 8.842], [6.37, 0.171, 9.574], [9.194, 1.009, 5.58], [6.134, 1.352, 5.251], [1.09, 3.44, 8.779], [7.892, 8.454, 4.928], [4.924, 7.976, 9.302], [10.241, 9.096, 6.246], [2.71, 5.834, 9.862], [2.007, 8.88, 10.305], [7.614, 9.499, 1.973], [2.331, 9.129, 2.583], [4.548, 10.509, 1.077], [8.695, 2.797, 8.208], [3.907, 5.603, 7.269], [9.336, 6.053, 5.1], [2.999, 9.718, 5.26], [8.717, 4.537, 0.386], [7.614, 3.908, 2.786], [3.55, 1.707, 4.811], [10.23, 9.69, 0.862], [10.467, 8.417, 8.833], [7.363, 7.359, 0.221], [2.513, 8.043, 7.617], [7.949, 3.356, 5.225], [5.343, 8.016, 6.805], [6.534, 2.873, 9.833], [5.503, 9.633, 4.333], [0.103, 3.403, 6.04], [9.305, 7.13, 2.434], [8.309, 5.121, 7.385], [5.059, 4.135, 3.94], [3.633, 2.016, 10.05]], "Sn": [[1.98, 2.417, 5.972], [6.015, 9.469, 8.202], [5.974, 7.754, 4.796], [3.463, 8.892, 0.929], [10.072, 5.24, 1.622], [7.116, 3.479, 0.934], [0.462, 10.187, 9.745], [7.685, 1.822, 6.611], [6.464, 2.607, 3.731], [0.617, 5.235, 5.038], [10.162, 4.367, 8.081], [4.951, 5.762, 2.548], [9.146, 0.235, 2.082]], "Zn": [[2.675, 9.909, 7.199], [0.495, 8.397, 2.007], [6.51, 10.632, 0.845], [6.88, 6.675, 7.449], [8.834, 7.18, 9.617], [9.65, 2.625, 4.201], [2.613, 4.633, 8.287], [2.391, 0.308, 3.621], [3.257, 3.301, 3.337], [0.95, 2.274, 1.434], [7.372, 10.303, 4.516], [4.383, 5.047, 5.554], [2.659, 8.065, 4.33], [1.162, 7.088, 9.68], [8.104, 1.351, 9.542], [4.903, 1.859, 8.52], [0.703, 7.675, 7.072]]}}, "run_times": ["melt and quench on the learned potential PET-MAD-S 1.6, 6 runs (98 to 103 atoms): 7,706 to 10,529 s each on 4 vCPUs (AMD EPYC).", "r²SCAN+rVV10 relaxation in VASP, 6 runs (98 to 103 atoms): 854 to 4,816 s each on 16 vCPUs (AMD EPYC, Intel Xeon).", "r²SCAN response to a field in VASP, 4 runs (98 to 103 atoms): 1,293 to 1,770 s each on 16 vCPUs (AMD EPYC, Intel Xeon).", "r²SCAN+rVV10 force constants in VASP, 4 runs (98 to 103 atoms): 1,191 to 1,823 s each on 16 vCPUs (AMD EPYC, Intel Xeon).", "r²SCAN+rVV10 elastic constants in VASP, 6 runs (98 to 103 atoms): 2,112 to 3,015 s each on 16 vCPUs (AMD EPYC, Intel Xeon).", "HSE06 levels in VASP, 4 runs (98 to 103 atoms): 203 to 269 s each on 16 vCPUs (AMD EPYC, Intel Xeon).", "r²SCAN optical spectrum in VASP, 4 runs (98 to 103 atoms): 1,266 to 2,020 s each on 16 vCPUs (AMD EPYC, Intel Xeon)."]}